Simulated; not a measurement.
{"formula": "CaIn2TiO6", "space_group": "R3", "property": "spin–orbit splittings at the band edges", "method": {"name": "r²SCAN with spin–orbit coupling", "program": "dft", "known_error": "In our tests on 11 semiconductors with no atom heavier than tellurium, r²SCAN's split-off energies were typically 5% under the measured ones (in Carrier and Wei, arXiv:cond-mat/0403409), while its gaps are usually too narrow, and its spin splittings have had only one test against measurement (Sakano et al., arXiv:1205.3005)."}, "notes": ["The bands, and so the gap, were made self-consistent with spin–orbit coupling, with no atom moved.", "Coordinates of k are in the reciprocal axes of the conventional cell.", "The remaining notes are on the crystal's structure and ground state.", "In a wide-gap oxide of Ti, V, Nb, Ta, Mo or W, the gap in r²SCAN is typically 0 to 15% below the measured edge of absorption, by our tests."], "structure": {"cell": {"a": 5.449, "c": 14.524}, "sites": [["Ca", "3a", 0, 0, 0], ["In", "3a", 0, 0, 0.2178], ["In", "3a", 0, 0, 0.7209], ["Ti", "3a", 0, 0, 0.5118], ["O", "9b", 0.0282, 0.338, 0.1181], ["O", "9b", 0.0676, 0.6858, 0.2745]], "relaxed_in": "r²SCAN", "starting_structure": "a calculated one from the Alexandria database"}, "values": {"r²SCAN_gap_without_the_coupling_eV": 3.37, "r²SCAN_gap_with_the_coupling_eV": 3.36, "valence_top_at": "near k = (0, 0, 0.5)", "conduction_bottom_at": "Γ", "valence_spin_splitting_meV": 6, "conduction_spin_splitting_meV": 0, "conduction_spin_splitting_coefficient_α_eV_Å": "under 0.05"}, "ground_state": {"method": "r²SCAN", "program": "dft", "energy_above_hull_meV_per_atom": 95, "magnetic_order": "none"}, "notes_on_the_results": {"notes": ["Without the coupling, neither edge is a threefold level that lies clear of the other bands, so no split-off energy is given.", "Spins at the valence edge: the band's two branches lie 6.0 meV apart. The edge is a valley away from the k-points at which time reversal makes them meet, so it has no linear coefficient.", "Spins at the conduction edge: the band's two branches lie within 1 meV of each other. Near Γ they have no splitting that is linear in k, or one with a coefficient under 0.05 eV Å. The fit gives about 0.015, which is too small to be resolved here."]}, "run_times": {"this_property": ["r²SCAN+SOC single point with band energies (10 atoms, 98 k-points, with a search for the band edges over many further k-points): 18 s on 16 vCPUs (AMD EPYC)."]}}